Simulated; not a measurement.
{"formula": "K3InPu2S6", "space_group": "C2/m", "property": "refractive index and optical absorption", "method": {"name": "r²SCAN+rVV10 by independent particles, moved to HSE06's gap, without excitons, local fields, phonons or spin–orbit coupling", "program": "dft", "known_error": "We have no test on magnets, and in our tests on 54 other crystals with direct gaps over 1.2 eV, it missed the refractive index measured below the gap by 3% on average."}, "notes": ["Spin–orbit coupling, which is left out, splits a partly filled f shell, and may change the gap and this spectrum markedly.", "The onsets share the error of HSE06's gap. We have no test on such magnets, and in our tests on four magnetic dioxides of actinides HSE06 missed the measured gap by 0.3 eV on average.", "The remaining notes are on the crystal's structure and ground state.", "A partly filled 5f shell has several states in r²SCAN, and a calculation can end in one that is up to 0.1 eV per atom above the lowest, with another gap and another ranking of the magnetic orders.", "r²SCAN puts the filled 5f levels of plutonium too high and the empty ones too low, so the real gap may be much wider than r²SCAN's.", "With spin–orbit coupling a gap in r²SCAN+rVV10 is usually too narrow, so it needn't be nearer the real one than the gap without.", "r²SCAN+rVV10 can choose the wrong magnetic order, or give one to a crystal that really has none."], "caution": "Some of these results are doubtful; see the notes after them.", "structure": {"cell": {"a": 7.032, "b": 12.188, "c": 7.625, "beta": 107.97}, "sites": [["K", "2a", 0, 0, 0], ["K", "4g", 0, 0.3321, 0], ["In", "2d", 0, 0.5, 0.5], ["Pu", "4h", 0, 0.1664, 0.5], ["S", "4i", 0.2473, 0, 0.7043], ["S", "8j", 0.2281, 0.3396, 0.7039]], "relaxed_in": "r²SCAN+rVV10", "starting_structure": "a calculated one from the Alexandria database"}, "values": {"refractive_index_at_long_wavelengths": 2.25, "electronic_permittivity": 5.04, "refractive_index_at_589_nm": 2.47, "refractive_index_at_589_nm_by_polarisation": {"perpendicular to the ab plane": 2.17, "at 31° from b": 2.57, "at 31° from a": 2.64}, "birefringence_at_long_wavelengths": 0.242, "birefringence_at_589_nm": 0.468, "abbe_number": null, "onset_of_direct_absorption_at_1_per_μm_eV": 2.24, "onset_above_band_gap_eV": 0.01, "onset_of_direct_absorption_at_10_per_μm_eV": 2.48, "direct_absorption_at_589_nm_per_μm": 0, "efficiency_of_an_ideal_solar_cell_0.5_μm_thick_by_direct_absorption_percent": 16.8}, "ground_state": {"method": "r²SCAN+rVV10", "program": "dft", "energy_above_hull_meV_per_atom": 34, "magnetic_order": "antiferromagnetic"}, "notes_on_the_results": {"notes": ["Every transition is moved up by 1.35 eV, which makes the least direct gap 2.24 eV, as in HSE06. That is also its band gap, to within 0.02 eV.", "The transition across r²SCAN+rVV10's least direct gap is weak: its Kane energy 2|p|²/m is 0.03 eV, as a mean over polarisations. That is summed over the 2 transitions within about 0.03 eV of the lowest. The first transition at that point whose mean Kane energy is 1 eV or more lies 2.32 eV higher.", "Some polarisation reaches 1 per μm at 2.24 eV, and at 2.48 eV all of them do, a spread of 0.24 eV. The first polarisation lies at 31° from a and the last nearly perpendicular to the ab plane, 90° apart. In between, the strongest absorption falls back to 1.9 per μm, at 2.32 eV.", "Up to 9 eV, the mean ε₂, smoothed by 0.1 eV, has peaks of 2.2 at 2.8 eV, 3.6 at 4.7 eV, 5.8 at 6.3 eV and 6.3 at 7.9 eV.", "The mean index rises by 0.0629 from 656 to 486 nm, for an Abbe number of 23.4, which doesn't count, since the crystal absorbs at or near those wavelengths.", "Sunlight (AM1.5G) offers 10.1 mA/cm² above the band gap of 2.23 eV, of which a film 500 nm thick on a mirror, with no reflection at its front, absorbs 9.5. With only the radiative loss of a perfect absorber with that gap, a film's efficiency would be 16.8%. That is as uncertain as the absorption near the edge.", "The shift exceeds the gap that it corrects, so the strength of the absorption near the edge is uncertain. Where that absorption is strong, the index is uncertain too, even at long wavelengths. In a magnet one shift for all transitions is crude, and those within an ion's own shell, which colour many such crystals, are missing. Its magnetic order, with its orbitals, has less symmetry than the given structure, and so adds to any difference between polarisations. Domains, or warmth, would average that part out. With Pu, spin–orbit coupling could lower the edge by anything from almost nothing to about 1.2 eV, and no value from this spectrum is corrected for that. If p, d or f levels of Pu form a band edge, spin–orbit coupling mixes them, which can brighten a weak or forbidden transition, though not one that parity forbids, and can shrink the spread between polarisations. r²SCAN+rVV10 misplaces the f levels of Pu, so the transitions from or to them are unreliable.", "The remaining notes are on the crystal's structure and ground state.", "The ground state's moments on plutonium are the spins alone, without the orbital moments that spin–orbit coupling brings. The real moments on plutonium, and their order, may be quite different, or they may vanish.", "In its magnetic order, a distortion shifts atoms by up to 0.02 Å, which is averaged out in the structure that is given.", "The ground state's band edges weren't searched for again with spin–orbit coupling, so its gap with that may be too wide."]}, "run_times": {"this_property": ["HSE06 single point with band energies, 2 runs (48 atoms, 4 k-points, bands at 8 k-points, spin-polarised): 40 to 53 min each on 32 vCPUs (AMD EPYC).", "PBEsol+U single point, 2 runs (48 atoms, 4 k-points, spin-polarised): 26 s to 12 min each on 16 vCPUs (Intel Xeon).", "PBEsol+U search for the lowest filling of the orbitals (48 atoms, 4 k-points, spin-polarised, light settings): 14 min on 16 vCPUs (Intel Xeon).", "r²SCAN+rVV10 single point with independent-particle optics, with its SCF unconverged, 2 runs (48 atoms, 48 k-points, spin-polarised): 19 min (1 k-point for the optics, 167 empty bands) and 29 min (319 empty bands) on 16 vCPUs (AMD EPYC).", "r²SCAN+rVV10 single point with independent-particle optics, 2 runs (48 atoms, 48 k-points, spin-polarised): 29 min (1 k-point for the optics, 167 empty bands) and 2.8 h (319 empty bands, k·p interpolation between the k-points) on 32 vCPUs.", "Together these used 176 vCPU-hours."]}}